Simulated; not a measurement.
{"formula": "YCuAg", "space_group": "P2_1/c", "property": "electric field gradients and quadrupole couplings", "method": {"name": "r²SCAN", "program": "dft", "known_error": "In our tests on 74 crystals, 83 quadrupole couplings of various elements lay typically 10% from the measured ones, and within 25% four times in five, though small ones can be far off."}, "notes": ["The gradients are for atoms at rest. Vzz is the tensor's principal value of largest size. A coupling is the size of eQVzz/h, for the isotope's tabulated quadrupole moment Q (Stone, IAEA, INDC(NDS)-0833, 2021)."], "caution": "Some of these results are doubtful; see the notes after them.", "values": {"sites": {"Y": {"Vzz_1e21_V_per_m2": -3.42, "asymmetry": 0.24}, "Cu": {"Vzz_1e21_V_per_m2": 4.57, "asymmetry": 0.89, "Vzz_axis": "at 71° to its shortest bond (to Cu)", "isotope": "63Cu", "quadrupole_coupling_size_MHz": 24.3, "highest_NQR_line_MHz": 13.7}, "Ag": {"Vzz_1e21_V_per_m2": -5.75, "asymmetry": 0.82}}}, "structure": {"cell": {"a": 6.232, "b": 5.343, "c": 7.591, "beta": 111.05}, "sites": [["Y", "4e", 0.1934, 0.1188, 0.3747], ["Cu", "4e", 0.1694, 0.6223, 0.5181], ["Ag", "4e", 0.4134, 0.5953, 0.296]], "relaxed_in": "r²SCAN", "starting_structure": "a calculated one from the Alexandria database"}, "ground_state": {"method": "r²SCAN", "program": "dft", "energy_above_hull_meV_per_atom": 19, "magnetic_order": "none"}, "notes_on_the_results": {"notes": ["By Löwdin's projections, Cu's d orbitals hold 9.73 electrons, and dxy + dx²−y² − (dxz + dyz)/2 − dz² is +0.02, with z along the axis of Vzz. These counts move charge from anions to cations, so they compare only between sites with like neighbours, and to about 0.03 electron. A positive imbalance makes Vzz more positive, but uneven p orbitals, which aren't counted, often outweigh it.", "At Y and Ag, a coarser mesh of k-points may change the gradient by up to a quarter, or by 0.04 × 10²¹ V/m² where it is small.", "Where the asymmetry is near 1, Vzz's sign and axis say little.", "The remaining notes are on the crystal's structure and ground state.", "Another structure of this formula, one built by analogy with a form of NdCuAg, in space group C2/m, lies 13 meV per atom below the crystal."]}, "run_times": {"this_property": ["r²SCAN single point with electric field gradients, 2 runs (12 atoms): 25 s (420 k-points) and 40 s (768 k-points) on 16 vCPUs (Intel Xeon).", "r²SCAN single point (12 atoms, 420 k-points): 35 s on 16 vCPUs (Intel Xeon).", "Together these used 27 vCPU-minutes."]}}